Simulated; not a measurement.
{"formula": "K2Mn3F8", "space_group": "C2/m", "property": "relaxed structure and formation energy", "method": {"name": "r²SCAN+U (U = 1.7 eV on Mn)", "program": "dft", "known_error": "On oxides and halides with a U in our tests, it missed measured formation enthalpies by 0.03 eV per atom and volumes by 1% on average. Its competing phases and elements may have used any of our builds. Put on one zero, their energies agreed within 0.13 meV per atom in nine of ten, but about one magnetic run in fifty ended in another state."}, "notes": ["A learned potential took the relaxation's first steps, and DFT finished it. No distortion of lower symmetry was looked for, except any that an order of spins or orbitals brings, so the crystal may be unstable against one.", "The hull is built from a list of measured and predicted phases of these elements, in the same method. Most of those were relaxed by a learned potential and then loosely by DFT, which in a few left the potential's cell as it was.", "The energies of the metals with a U, and of O₂, F₂ and Cl₂, each have a shift that is fitted to measured formation enthalpies.", "In our tests on fluorides of Cr and Co, the method favoured the metal's higher valence by about 0.2 eV per metal atom, which bears on the energy above the hull.", "A label such as Mn1 counts that element's sites, in the structure's order.", "The formation energy is relative to bcc K, Mn's fitted energy and F₂'s fitted energy.", "Our list of phases has no other structure of this formula, so none was compared.", "In our tests on five chlorides and bromides, the gap in r²SCAN with a U was up to 1.5 eV too narrow. We have tested no fluoride, whose gap may be several eV too narrow.", "r²SCAN+U can choose the wrong magnetic order, or give one to a crystal that really has none."], "caution": "Some of these results are doubtful; see the notes after them.", "values": {"formation_energy_eV_per_atom": -2.969, "energy_above_hull_meV_per_atom": 49, "band_gap_eV": 3.16, "gap_is_direct": false, "least_direct_gap_eV": 3.38, "density_g_per_cm3": 3.05, "volume_Å3_per_atom": 16.56, "magnetic_order": "ferromagnetic", "kind_of_order_is_decided_in_this_method": false, "net_moment_μB_per_formula_unit": 15.0, "dimensions_of_bonding": 3, "is_polar": false, "nearest_neighbours_Å": {"Mn–F": 2.09, "K–F": 2.59}, "neighbours": {"K": "6 F (3 at 2.59, 1 at 2.69 and 2 at 2.74 Å) [distorted KF₆ trigonal prism]", "Mn1": "6 F (4 at 2.11 and 2 at 2.17 Å) [MnF₆ octahedron, angles 80 to 100°]", "Mn2": "6 F (2 at 2.09, 2 at 2.10 and 2 at 2.22 Å) [MnF₆ octahedron, angles 78 to 101°]", "F1": "3 Mn (1 at 2.17 and 2 at 2.22 Å) and 1 K at 2.69 Å", "F2": "2 Mn at 2.09 Å (99° apart) and 1 K at 2.59 Å", "F3": "2 Mn at 2.10 and 2.11 Å (103° apart) and 2 K at 2.59 and 2.74 Å"}, "shortest_distances_of_other_pairs_Å": {"Mn–Mn": 3.19, "K–Mn": 3.72, "K–K": 3.96}, "lowest_mixture_of_other_formulas": [{"formula": "KMnF3", "space_group": "I4/mcm", "share_of_atoms": 0.769, "formation_energy_eV_per_atom": -3.037, "structure_is_from": "the Materials Project"}, {"formula": "MnF2", "space_group": "P4_2/mnm", "share_of_atoms": 0.231, "formation_energy_eV_per_atom": -2.953, "structure_is_from": "the Materials Project"}], "energy_above_that_mixture_meV_per_atom": 49}, "structure": {"cell": {"a": 12.371, "b": 6.632, "c": 5.585, "beta": 110.02}, "sites": [["K", "4i", 0.2777, 0, 0.8362], ["Mn", "2a", 0, 0, 0], ["Mn", "4h", 0, 0.2597, 0.5], ["F", "4i", 0.0921, 0, 0.4069], ["F", "4i", 0.3966, 0, 0.5348], ["F", "8j", 0.0976, 0.2159, 0.8861]], "relaxed_in": "r²SCAN+U (U = 1.7 eV on Mn)", "before_relaxation": {"source": "a calculated one from the Alexandria database", "space_group": "C2/m", "cell": {"a": 12.547, "b": 6.725, "c": 5.673, "beta": 110.09}, "sites": [["K", "4i", 0.2791, 0, 0.8362], ["Mn", "2a", 0, 0, 0], ["Mn", "4h", 0, 0.2593, 0.5], ["F", "4i", 0.0921, 0, 0.4065], ["F", "4i", 0.3973, 0, 0.5365], ["F", "8j", 0.0972, 0.2158, 0.8859]]}}, "notes_on_the_results": {"notes": ["Through its 6 F, each Mn shares edges with 4 Mn. That count leaves out K.", "The relaxed crystal is itself among the listed phases, one from Alexandria.", "The magnetic order is undecided, since the lowest states are too close to rank with confidence.", "The gap depends on the order: in r²SCAN+U and on the same k-points, another state, with opposed spins and no net moment, has a gap that is 0.23 eV wider.", "Occupations of the d shells' natural orbitals, out of 1 for each spin, with U = 1.7 eV on Mn: Mn1, majority 1.00 × 4, 0.99 and minority 0.08, 0.07, 0.03, 0.02 × 2; Mn2, majority 1.00 × 4, 0.99 and minority 0.07 × 2, 0.03, 0.02 × 2.", "The band gap is indirect, from the zone-boundary point k = (0, 0, 0.5) to Γ. Both edges of the gap belong to the majority spin. The least direct gap within one spin lies at Γ. Here k is in the reciprocal axes of the conventional cell."]}, "run_times": {"relaxation_and_ground_state": ["The learned potential PET-OMat, first guess at the structure, which DFT may not use (13 atoms): 7 s on 4 vCPUs (Intel Xeon).", "r²SCAN+U single point, 6 runs (13 atoms, 48 k-points, spin-polarised): from 8 s to 18 s (both of those: light settings) on 4 vCPUs (AMD EPYC), summing to 74 s.", "r²SCAN+U single point, 14 runs (spin-polarised): from 5 s (26 atoms, 24 k-points, light settings) to 15 s (13 atoms, 192 k-points) on 16 vCPUs (AMD EPYC), summing to 2.2 min.", "r²SCAN+U relaxation (13 atoms, 48 k-points, spin-polarised, 5 steps): 11 s on 16 vCPUs (AMD EPYC).", "r²SCAN+U single point with band energies, 2 runs (13 atoms, 192 k-points, spin-polarised): 13 s (bands at 26 k-points) and 18 s (bands at 78 k-points) on 16 vCPUs (AMD EPYC).", "Together these used 52 vCPU-minutes."]}}